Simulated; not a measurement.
{"formula": "Eu4OBr6", "space_group": "P6_3mc", "property": "a calculation that gave no result", "of": {"calculation": "a search for hops in a learned potential", "settings": {"ion": "Eu", "by": "interstitial"}}, "method": {"name": "a search for hops in a learned potential, for the crystal as relaxed in r²SCAN+rVV10", "program": "UPET 0.3.1, and the DFT code"}, "notes": ["The remaining notes are on the crystal's structure and ground state.", "r²SCAN can make the volume of a compound of divalent Eu 5% too small.", "r²SCAN puts europium's filled 4f states too high, so the real gap may be much wider than r²SCAN's.", "r²SCAN+rVV10 can choose the wrong magnetic order, or give one to a crystal that really has none."], "structure": {"cell": {"a": 9.734, "c": 7.421}, "sites": [["Eu", "2b", "1/3", "2/3", 0], ["Eu", "6c", 0.2002, 0.7998, 0.4151], ["O", "2b", "1/3", "2/3", 0.3149], ["Br", "6c", 0.1376, 0.8624, 0.028], ["Br", "6c", 0.4668, 0.5332, 0.7102]], "relaxed_in": "r²SCAN+rVV10", "starting_structure": "a measured one from the Crystallography Open Database"}, "ground_state": {"method": "r²SCAN+rVV10", "program": "dft", "energy_above_hull_meV_per_atom": 0, "magnetic_order": "ferromagnetic"}, "notes_on_the_results": {"notes": ["No barrier is given for interstitial Eu in all three directions, since the search in the learned potential failed to reach the saddle of a hop that may decide the barrier. So DFT had no sound path to calculate. The search ran in the learned potential PET-OMat, in a supercell of 66 atoms that repeats every 12.2 Å, with the crystal's lattice held. The interstitial and its saddles were then relaxed again in a cell of 264 atoms (20.8 Å), whose energies are given. The potential has no notion of charge. The interstitial can rest in several forms. Form A is at (0.00, 0.00, 0.26), with 6 Br at 2.96 to 3.02 Å and 6 Eu at 3.70 to 4.28 Å. Form B, which is 1.50 eV higher, is at (0.27, 0.14, 0.31), with 5 Br at 2.76 to 3.03 Å and 4 Eu at 3.38 to 3.89 Å (1 atom of Br has moved 1.4 Å). Form C, which is 2.00 eV higher, is a pair of Eu atoms 2.88 Å apart that share one Eu1 site (1 atom of Br has moved 1.2 Å). Energies are counted from the interstitial's lowest form. The interstitial's lowest hops are one from form A to form A, of 3.71 Å along c, with its saddle at 1.61 eV; one from form C to form C, in which the interstitial only turns in place, 2 atoms moving by 1.51 and 1.48 Å, at 2.05 eV; one from form B to form C, in which 3 atoms move together, by 3.69, 3.10 and 1.62 Å, at 2.07 eV; one from form A to form C, in which 2 atoms move together, by 4.35 and 1.26 Å, at 2.17 eV; one from form A to form C, in which 3 atoms move, but not in step, by 3.57, 2.92 and 1.26 Å, at 2.75 eV in the smaller cell. A saddle that is given only for the smaller cell couldn't be followed into the larger. Of 25 candidate hops, 6 were followed to a saddle, and 1 of those proved to be several hops in a row. The search dropped 2 of the 25 beforehand, for lying over about 5 eV halfway or for sliding to another resting place. As the potential relaxes them, without DFT, the hops that it followed to a saddle cross the crystal in all three directions at 2.17 eV, which is at best an upper limit. That figure doesn't count as a value. Halfway along, and roughly relaxed by the potential in the smaller cell, 3 hops whose saddles weren't reached lie at 0.98 eV (though its saddle is probably over 1.45), 0.98 eV (though its saddle is probably over 1.45) and 1.62 eV (though its saddle is probably over 1.99). The search broke down there, so that is no result. Every barrier, place, length and energy here, but the perfect crystal's, comes from structures that the learned potential relaxed and DFT didn't. For such a defect a potential can be much farther from DFT than for a simple ion in a salt. Fixed settings of the search for hops, unless a run says otherwise: BFGS relaxes the defect's forms to 0.015 eV/Å or for 150 steps, whichever comes first. Each hop is first relaxed halfway along, in up to 5 of the roomiest ways past the atoms in between. Only hops that may bear on a barrier, and a few more, get a band, by one of those ways. Another way gets one only if its middle lies below that band's top, so a lower way can be missed. A band starts with 5 to 9 images between its ends, and has springs of 1 eV/Å² and the improved tangent. FIRE moves it to 0.3 eV/Å or for 25 steps, and then, with its top image climbing and looser limits for the others, to 0.04 eV/Å or for 80 steps. A band that passes a resting place is split there. A top image that hasn't settled is then moved on its own, by BFGS. A hop is given up if its ends relax to other places, if over 0.12 eV/Å is left on its top image, or if an atom jumps over 2.2 Å between images. In a larger cell BFGS relaxes each form and saddle to 0.01 eV/Å or for 110 steps, with a saddle kept from moving along its unstable mode, or along its band if none is found. It counts as lost there if its fastest atom's distance to one of its 4 nearest neighbours changes by over 0.3 Å. Any band still running 120 minutes into the search is stopped, and so is any relaxation at 180 minutes. Fixed settings of the denser bands in PET-OMat: up to 12 hops that still have no saddle, and may decide the easiest path or the barrier that was asked for, get such bands from two starts, and keep the lower. Those have 7 to 35 images between their ends, whatever number the run has set, and springs of 5 eV/Å². FIRE moves them whole for up to 250 steps, and only then do their top images climb, by BFGS. They are given up 220 minutes into the search, and in this potential the search's other two limits on time are 180 minutes longer than usual. In the supercell the potential has 1.57 eV for the saddle that limits its own easiest path, and on the same structures, with no atom moved, a second potential, MACE-MPA-0, has 1.76 eV."]}, "run_times": {"this_calculation": ["The learned potential PET-OMat, relaxations and nudged elastic bands for an interstitial's hops, then single points of the smaller cell in MACE-MPA-0 (67 atoms, at least 6 paths, minima and saddles relaxed again with 265 atoms): 94 min on 16 vCPUs (AMD EPYC)."]}}